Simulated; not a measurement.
{"formula": "Au5SiSb", "space_group": "P4/mmm", "property": "optical response and colour of a metal", "method": {"name": "r²SCAN", "program": "dft", "known_error": "In our tests on 21 metals, its reflectance near 633 nm missed the measured one by 4 percentage points in the median, but by 19 to 28 in copper, TiN and AuAl₂, and in an earlier test by 38 in VN."}, "notes": ["The spectrum is that of independent particles, without local fields or spin–orbit coupling. The free electrons' damping isn't calculated, but taken as 0.1 eV. The transitions between bands are smeared by 0.1 eV, and their lifetimes, which would smooth peaks and dips, are left out.", "A reflectance is a flat surface's at normal incidence, and the colour is that of its mirror reflection in daylight. They and ε are means over polarisations. The film is free-standing and has that mean ε, and the sunlight is AM1.5G. The sphere is far smaller than the wavelength, and a value for a range is a mean over photon energy.", "r²SCAN puts the filled d bands of Au too high, so any transitions from them begin too low, in a true metal by some tenths of an eV.", "The lowest plasmon is taken as the first energy at which ε₁ rises through zero with an ε₂ under 2, or under 5 if that zero is sharp. The strongest peak of energy loss can lie far higher. Over 8 eV ε₁ often grazes zero, so the plasmon can be many eV wide, and another zero could have counted. Its energy hasn't been tested against measurement."], "values": {"unscreened_plasma_energy_of_free_electrons_eV": 5.47, "least_unscreened_plasma_energy_over_polarisations_eV": 3.8, "polarisation_of_plasmon_and_onset": "across c", "lowest_plasmon_eV": 12.58, "interband_onset_eV": null, "reflectance_percent": {"450 nm": 64, "550 nm": 67, "633 nm": 65, "650 nm": 65}, "permittivity_at_633_nm": {"ε1": -7.7, "ε2": 33}, "interband_ε2": {"0.5 eV": 47, "0.75 eV": 39, "1 eV": 42, "1.25 eV": 43, "1.5 eV": 36, "2 eV": 32, "3 eV": 13, "5 eV": 5.3}, "plasmonic_quality_−ε1/ε2_at_633_nm": 0.23, "colour_CIELAB": {"L*": 85, "a*": -2, "b*": 2, "C*": 3}, "sunlight_absorbed_by_an_opaque_piece_percent": 33, "daylight_through_a_10_nm_film_percent": 15, "width_of_hyperbolic_range_eV": 0.0, "absorption_of_a_small_sphere_in_water_um2_per_um3": {"400 to 700 nm": 12, "700 to 1350 nm": 3.8}, "mean_interband_ε2_from_800_to_2500_nm": 41}, "structure": {"cell": {"a": 4.328, "c": 7.029}, "sites": [["Au", "1a", 0, 0, 0], ["Au", "4i", 0, 0.5, 0.2985], ["Si", "1b", 0, 0, 0.5], ["Sb", "1c", 0.5, 0.5, 0]], "relaxed_in": "r²SCAN", "starting_structure": "a calculated one from the Alexandria database"}, "ground_state": {"method": "r²SCAN", "program": "dft", "energy_above_hull_meV_per_atom": 83, "magnetic_order": "none"}, "notes_on_the_results": {"notes": ["The free electrons' plasma energy is 5.47 eV (6.1 across c and 3.8 along c). The plasmon is given for light polarised across c, where the crystal conducts best. With the transitions between bands, the lowest plasmon lies at 12.58 eV, where that polarisation's ε₁ rises through zero and ε₂, with the free electrons' part, is 1.5.", "For light polarised across c, the ε₂ of the transitions between bands is already over 1 at 0.3 eV, the lowest energy that is looked at, so no onset is given. A clear window, in which it stays under 1 just above the plasmon, is looked for only where the plasmon lies under 5 eV.", "At 633 nm, depending on the polarisation, it reflects 62% across c and 70% along c, a contrast of 8 points.", "The absorption of a small sphere of it in water has no strong, clear peak between 0.5 and 5 eV, but rises to 90 μm² per μm³ by 5 eV. The sphere's plasmon needs ε₁ near −3.5 and a small ε₂.", "From 0.55 eV to 1.42 eV, ε₁ is negative for one polarisation and positive for another. But to count as hyperbolic it has to be larger in size than ε₂ in both, and no such range is 0.05 eV wide. Within that stretch it comes nearest at 0.80 eV, where ε is −33 + 47i across c and 29 + 43i along c."]}, "run_times": {"this_property": ["r²SCAN single point with independent-particle optics (7 atoms, 432 k-points, 97 bands, k·p interpolation between the k-points): 61 s on 4 vCPUs (AMD EPYC)."]}}